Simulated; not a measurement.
{"formula": "MoAs4", "space_group": "C2/c", "property": "plasma frequency and Fermi velocity", "method": {"name": "r²SCAN", "program": "The DFT code and BoltzTraP2 26.3.1", "known_error": "In our tests on 28 metals, its plasma frequencies missed the measured ones by 13% in the median and were mostly too high, most of all in the magnets Fe and FeSn, at 1.7 and 2.6 times the measured."}, "notes": ["BoltzTraP2 interpolated the bands from 319 irreducible k-points. The sums over the Fermi surface are at 300 K, without spin–orbit coupling. The plasma frequency is Drude's, unscreened. All electrons are taken to have one mean free path λ, which isn't calculated. Correlations that make electrons heavier are left out."], "caution": "Some of these results are doubtful; see the notes after them.", "structure": {"cell": {"a": 5.749, "b": 11.87, "c": 6.181, "beta": 110.25}, "sites": [["Mo", "4e", 0, 0.0559, 0.25], ["As", "8f", 0.2248, 0.2832, 0.8071], ["As", "8f", 0.2289, 0.4106, 0.3256]], "relaxed_in": "r²SCAN", "starting_structure": "a calculated one from the Alexandria database"}, "values": {"plasma_frequency_eV": 1.37, "rms_fermi_velocity_1e5_m_per_s": 3.19, "resistivity_times_mean_free_path_1e-16_ohm_m2": 88.0, "lowest_plasma_frequency_eV": 1.17, "highest_plasma_frequency_eV": 1.57, "resistivity_times_mean_free_path_along_best_axis_1e-16_ohm_m2": 67.7, "resistivity_times_mean_free_path_along_worst_axis_1e-16_ohm_m2": 113}, "ground_state": {"method": "r²SCAN", "program": "dft", "energy_above_hull_meV_per_atom": 66, "magnetic_order": "none"}, "notes_on_the_results": {"notes": ["The plasma frequency is 1.57 eV along [101], 1.36 along b and 1.17 at 4° from [10−1], with a root mean square of 1.37. On their own k-mesh, these sums have 0.14 states per eV and atom at the Fermi level.", "The resistivity times λ is 67.7 × 10⁻¹⁶ Ω m² along [101], 95.2 along b and 113 at 5° from [10−1], with a harmonic mean of 88.0.", "In this method it has few carriers, whose number rests on a slight overlap of the bands, so these figures are only rough."]}, "run_times": {"this_property": ["r²SCAN single point with band energies, 3 runs (10 atoms, 240 k-points): from 11 s (bands at 124 k-points) to 20 s (bands at 319 k-points) on 16 vCPUs (AMD EPYC), summing to 42 s.", "BoltzTraP2, band interpolation and Boltzmann transport, 2 runs (10 atoms, 5 bands): 3 s (124 irreducible k-points) and 3 s (319 irreducible k-points) on 4 vCPUs (AMD EPYC).", "Together these used 12 vCPU-minutes."]}}